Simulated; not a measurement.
{"material": "amorphous Ho₀.₆Al₀.₄O₁.₅ on 3C-SiC", "family": "amorphous insulators on silicon, germanium and other cubic channels", "design": {"channel": "3C-SiC", "host": "Ho", "guest": "Al", "share": 0.4, "nitrogen": 0}, "what": "one periodic stack of amorphous Ho₀.₆Al₀.₄O₁.₅ and 3C-SiC(001), with two interfaces", "formula": "Al14Ho20C60O71Si70", "method": "A stack is periodic, with two abrupt interfaces on 3C-SiC(001), and has no native oxide, interlayer, hydrogen or fixed charge. Both of the channel's faces end in Si. The insulator has just enough extra anions to take the electrons of the faces' cut bonds. The insulator was melted and quenched between the faces by the learned potential PET-MAD, with every mass set to 25 u, under restraints that keep the channel whole, its back bonds free of anions, the anions apart and the film unpolarised. Then r²SCAN relaxed it for up to about eight steps at one k-point, with the channel's inner planes held, and lined up the two sides by the potentials at their atoms. The insulator's edges are medians over 6 cells of the glass alone, which PET-MAD quenched and r²SCAN relaxed. They are from PBE0 with 1/ε∞ of exact exchange, in one snapshot of PET-MAD's zero-point and 300 K vibrations. The channel's edges are HSE06's at r²SCAN's lattice, with the valence edge raised as spin–orbit coupling raises r²SCAN's. The code is our DFT code, but for the channel's lattice and spin–orbit shift and the glass's ε∞, which are VASP's.", "check_against_measurements": {"summary": "This method failed its check, against internal photoemission from one group on 12 channels and photoemission from seven groups on silicon. Between channels, a change in the insulator's conduction edge over the channel's valence edge was 0.68 eV off (root mean square), where 0.5 was allowed and predicting no change gives 0.70. A change of insulator was 0.69 eV off for electrons, against 0.64, and 0.87 for holes, against 0.92. Without silica, both were about twice as far off as predicting no change. Against internal photoemission, the conduction edges of insulators other than silica lay 0.5 eV too low on silicon, on average, and 0.5 eV too high on germanium. Barriers for holes were 0.7 eV too high on average, and Al₂O₃'s and HfO₂'s on silicon 0.9 to 2.3 eV too high. Nine of the alloy channels weren't compared, SiGe among them. The channel's gap, which the barrier for electrons subtracts, is unchecked, as are the density, the permittivity and the bonds.", "properties": {}}, "known_limit": "Where our DFT code holds a lanthanide's 4f shell in the core, it uses pslibrary's PAW files with an added f projector. That projector was set by agreement with VASP, so a repeat in VASP isn't wholly independent.", "caveats": ["The potential feels no long-range field, and it sets where the ions near the interface end up, and so the interface's dipole. Melting eight pairs again in r²SCAN moved their mean barriers by up to 0.7 eV, and the standard errors leave that out.", "A stack has a gap if r²SCAN gives it over 0.3 eV at its one k-point. The others are averaged in, and the mean is unsound if they are the majority.", "The learned potential treated Ho as Y. DFT has Ho with its 4f shell in the core, so the edges leave out any 4f levels.", "By our own rule, a cell is partly crystallised if its cations' strongest Bragg peak is over half a perfect crystal's. Glassy ones have 0.15 to 0.4 of it, and some lie between.", "The hybrid's gaps of these glasses can miss those of real films by about 2 eV either way. Silica's is 9.9 eV against a measured 8.9 (Afanas'ev and Stesmans, 2000)."], "this_stack": {"electron_barrier_ev": 2.236, "hole_barrier_ev": 1.682, "r2scan_gap_at_one_k_point_ev": 2.509}, "mean_of_all_stacks": {"electron_barrier_ev": 2.908, "hole_barrier_ev": 1.012, "percent_with_a_gap": 100.0}, "partly_crystallised": false, "strongest_bragg_peak_of_the_cations": 0.265, "mean_atom_of_the_channel_faces": {"bonds_to_insulator_anions": 2.1, "bonds_to_insulator_cations": 0.0, "bonds_along_the_face": 0.0, "share_with_under_four_bonds": 0.0}, "largest_force_left_ev_angstrom": 0.625, "quench_ps": 13.8, "structure_from_learned_potential": {"lattice_angstrom": [[8.708, 4.354, 0.0], [-4.354, 8.708, 0.0], [0.0, 0.0, 30.165]], "sites_fractional": [["Si", 0.9658, 0.0032, 0.4389], ["Si", 0.332, 0.1044, 0.4361], ["Si", 0.2084, 0.4002, 0.4314], ["Si", 0.496, 0.4997, 0.4299], ["Si", 0.395, 0.8008, 0.4316], ["Si", 0.6819, 0.8903, 0.4317], ["Si", 0.6106, 0.1993, 0.427], ["Si", 0.8954, 0.3174, 0.4394], ["Si", 0.8018, 0.5784, 0.4403], ["Si", 0.103, 0.7049, 0.4329], ["C", 0.256, 0.2463, 0.3988], ["C", 0.3527, 0.9533, 0.3972], ["C", 0.4466, 0.6507, 0.3963], ["C", 0.5532, 0.3515, 0.3948], ["C", 0.6499, 0.044, 0.3949], ["C", 0.7482, 0.7403, 0.4004], ["C", 0.8516, 0.4501, 0.3969], ["C", 0.9461, 0.1554, 0.4015], ["C", 0.0448, 0.8586, 0.401], ["C", 0.1512, 0.5519, 0.3975], ["Si", 0.0997, 0.1981, 0.3632], ["Si", 0.1976, 0.9048, 0.3624], ["Si", 0.2988, 0.6006, 0.3601], ["Si", 0.401, 0.2993, 0.3601], ["Si", 0.4992, 0.9989, 0.3595], ["Si", 0.6008, 0.6976, 0.3613], ["Si", 0.7034, 0.4018, 0.36], ["Si", 0.8023, 0.1006, 0.361], ["Si", 0.8969, 0.7988, 0.3628], ["Si", 0.0001, 0.5002, 0.361], ["C", 0.15, 0.05, 0.3248], ["C", 0.45, 0.15, 0.3248], ["C", 0.35, 0.45, 0.3248], ["C", 0.65, 0.55, 0.3248], ["C", 0.55, 0.85, 0.3248], ["C", 0.85, 0.95, 0.3248], ["C", 0.75, 0.25, 0.3248], ["C", 0.05, 0.35, 0.3248], ["C", 0.95, 0.65, 0.3248], ["C", 0.25, 0.75, 0.3248], ["Si", 0.0, 0.0, 0.2887], ["Si", 0.3, 0.1, 0.2887], ["Si", 0.2, 0.4, 0.2887], ["Si", 0.5, 0.5, 0.2887], ["Si", 0.4, 0.8, 0.2887], ["Si", 0.7, 0.9, 0.2887], ["Si", 0.6, 0.2, 0.2887], ["Si", 0.9, 0.3, 0.2887], ["Si", 0.8, 0.6, 0.2887], ["Si", 0.1, 0.7, 0.2887], ["C", 0.25, 0.25, 0.2526], ["C", 0.35, 0.95, 0.2526], ["C", 0.45, 0.65, 0.2526], ["C", 0.55, 0.35, 0.2526], ["C", 0.65, 0.05, 0.2526], ["C", 0.75, 0.75, 0.2526], ["C", 0.85, 0.45, 0.2526], ["C", 0.95, 0.15, 0.2526], ["C", 0.05, 0.85, 0.2526], ["C", 0.15, 0.55, 0.2526], ["Si", 0.1, 0.2, 0.2165], ["Si", 0.2, 0.9, 0.2165], ["Si", 0.3, 0.6, 0.2165], ["Si", 0.4, 0.3, 0.2165], ["Si", 0.5, 1.0, 0.2165], ["Si", 0.6, 0.7, 0.2165], ["Si", 0.7, 0.4, 0.2165], ["Si", 0.8, 0.1, 0.2165], ["Si", 0.9, 0.8, 0.2165], ["Si", 1.0, 0.5, 0.2165], ["C", 0.15, 0.05, 0.1804], ["C", 0.45, 0.15, 0.1804], ["C", 0.35, 0.45, 0.1804], ["C", 0.65, 0.55, 0.1804], ["C", 0.55, 0.85, 0.1804], ["C", 0.85, 0.95, 0.1804], ["C", 0.75, 0.25, 0.1804], ["C", 0.05, 0.35, 0.1804], ["C", 0.95, 0.65, 0.1804], ["C", 0.25, 0.75, 0.1804], ["Si", 0.0, 0.0, 0.1443], ["Si", 0.3, 0.1, 0.1443], ["Si", 0.2, 0.4, 0.1443], ["Si", 0.5, 0.5, 0.1443], ["Si", 0.4, 0.8, 0.1443], ["Si", 0.7, 0.9, 0.1443], ["Si", 0.6, 0.2, 0.1443], ["Si", 0.9, 0.3, 0.1443], ["Si", 0.8, 0.6, 0.1443], ["Si", 0.1, 0.7, 0.1443], ["C", 0.25, 0.25, 0.1083], ["C", 0.35, 0.95, 0.1083], ["C", 0.45, 0.65, 0.1083], ["C", 0.55, 0.35, 0.1083], ["C", 0.65, 0.05, 0.1083], ["C", 0.75, 0.75, 0.1083], ["C", 0.85, 0.45, 0.1083], ["C", 0.95, 0.15, 0.1083], ["C", 0.05, 0.85, 0.1083], ["C", 0.15, 0.55, 0.1083], ["Si", 0.1017, 0.2001, 0.0721], ["Si", 0.2025, 0.904, 0.071], ["Si", 0.2994, 0.6031, 0.0741], ["Si", 0.3967, 0.3, 0.0725], ["Si", 0.4971, 0.0011, 0.07], ["Si", 0.6044, 0.7006, 0.072], ["Si", 0.701, 0.3984, 0.0741], ["Si", 0.7991, 0.0986, 0.073], ["Si", 0.8959, 0.7999, 0.0713], ["Si", 0.997, 0.502, 0.0729], ["C", 0.1534, 0.0548, 0.0324], ["C", 0.4402, 0.1552, 0.0322], ["C", 0.3486, 0.4542, 0.039], ["C", 0.6533, 0.545, 0.0381], ["C", 0.5569, 0.8487, 0.0336], ["C", 0.8464, 0.9518, 0.0352], ["C", 0.7487, 0.2492, 0.0376], ["C", 0.0473, 0.3525, 0.0379], ["C", 0.9441, 0.649, 0.0339], ["C", 0.2509, 0.7496, 0.0371], ["Si", 0.9998, 0.9968, 0.0011], ["Si", 0.2833, 0.1321, 0.9891], ["Si", 0.193, 0.4225, 0.005], ["Si", 0.5004, 0.4981, 0.0053], ["Si", 0.4073, 0.7786, 0.0018], ["Si", 0.6963, 0.9265, 0.9958], ["Si", 0.5941, 0.2164, 0.0028], ["Si", 0.9039, 0.2856, 0.0031], ["Si", 0.8003, 0.572, 0.9984], ["Si", 0.0987, 0.7067, 0.0018], ["O", 0.5657, 0.3219, 0.7843], ["O", 0.9074, 0.8801, 0.6991], ["Al", 0.9185, 0.6015, 0.8149], ["O", 0.7422, 0.2375, 0.4591], ["O", 0.0887, 0.3055, 0.5634], ["O", 0.7984, 0.582, 0.8581], ["Ho", 0.453, 0.8341, 0.7383], ["O", 0.9099, 0.7853, 0.8075], ["Ho", 0.1547, 0.7607, 0.5761], ["O", 0.1619, 0.084, 0.6957], ["O", 0.9574, 0.2047, 0.6411], ["O", 0.2036, 0.7612, 0.8694], ["O", 0.644, 0.9775, 0.7853], ["Ho", 0.1895, 0.1136, 0.5435], ["O", 0.8439, 0.445, 0.4811], ["O", 0.8139, 0.941, 0.462], ["O", 0.2082, 0.5905, 0.532], ["O", 0.7314, 0.6259, 0.9541], ["O", 0.7043, 0.1727, 0.657], ["O", 0.2764, 0.0959, 0.9357], ["O", 0.07, 0.3529, 0.4609], ["O", 0.0586, 0.2317, 0.8675], ["O", 0.8565, 0.4207, 0.9739], ["Ho", 0.3785, 0.8852, 0.895], ["Al", 0.2577, 0.9808, 0.6584], ["O", 0.1791, 0.806, 0.6552], ["O", 0.4226, 0.6455, 0.6954], ["O", 0.4941, 0.6917, 0.8648], ["O", 0.8556, 0.4837, 0.7747], ["O", 0.9838, 0.6308, 0.5848], ["Ho", 0.6565, 0.3586, 0.53], ["O", 0.5383, 0.8473, 0.4592], ["O", 0.419, 0.954, 0.6802], ["Al", 0.2345, 0.1978, 0.8852], ["O", 0.4502, 0.6312, 0.9768], ["O", 0.8622, 0.2311, 0.7336], ["O", 0.8314, 0.1338, 0.5589], ["O", 0.058, 0.0669, 0.7838], ["O", 0.6105, 0.9537, 0.6137], ["Al", 0.8168, 0.2961, 0.6789], ["Ho", 0.1628, 0.3148, 0.6667], ["O", 0.0451, 0.9531, 0.5659], ["O", 0.6842, 0.4134, 0.7114], ["O", 0.2653, 0.0557, 0.481], ["Ho", 0.3102, 0.5652, 0.8481], ["Ho", 0.8431, 0.0118, 0.7558], ["Ho", 0.4578, 0.4339, 0.726], ["Ho", 0.0155, 0.495, 0.5265], ["O", 0.3552, 0.4471, 0.458], ["Ho", 0.4972, 0.1325, 0.8173], ["O", 0.3866, 0.2941, 0.6753], ["O", 0.5701, 0.5461, 0.5517], ["O", 0.0089, 0.0506, 0.4888], ["Al", 0.3171, 0.6661, 0.6508], ["O", 0.9655, 0.6558, 0.4627], ["O", 0.3354, 0.3367, 0.8669], ["O", 0.8285, 0.4089, 0.5774], ["O", 0.4748, 0.2797, 0.5667], ["Al", 0.7172, 0.0352, 0.9112], ["O", 0.5537, 0.3622, 0.9745], ["O", 0.7417, 0.6644, 0.6378], ["O", 0.1474, 0.5618, 0.9763], ["O", 0.3706, 0.0492, 0.7682], ["O", 0.3729, 0.8878, 0.9655], ["Ho", 0.674, 0.7853, 0.8298], ["O", 0.9079, 0.4531, 0.6645], ["Al", 0.7392, 0.3417, 0.7672], ["O", 0.7896, 0.8561, 0.5544], ["O", 0.198, 0.8492, 0.7453], ["Al", 0.164, 0.5576, 0.7573], ["Al", 0.8618, 0.547, 0.6167], ["O", 0.2501, 0.7549, 0.4576], ["Ho", 0.8168, 0.9918, 0.6254], ["O", 0.9496, 0.1434, 0.9757], ["Al", 0.0728, 0.803, 0.7054], ["Ho", 0.3641, 0.4847, 0.5702], ["Ho", 0.6132, 0.7533, 0.5826], ["Al", 0.9281, 0.258, 0.5867], ["O", 0.7484, 0.8883, 0.9469], ["O", 0.4796, 0.1634, 0.4578], ["O", 0.3329, 0.5831, 0.7766], ["Ho", 0.0683, 0.9174, 0.8439], ["O", 0.5772, 0.9917, 0.8758], ["O", 0.6432, 0.7103, 0.7599], ["O", 0.2385, 0.5118, 0.6341], ["O", 0.0506, 0.8514, 0.9758], ["O", 0.6361, 0.0821, 0.973], ["Al", 0.205, 0.0299, 0.7496], ["Ho", 0.7003, 0.4651, 0.9073], ["O", 0.3785, 0.7163, 0.5983], ["O", 0.8714, 0.0076, 0.875], ["Ho", 0.4976, 0.1426, 0.6303], ["O", 0.0399, 0.6379, 0.7237], ["O", 0.7493, 0.2299, 0.9048], ["Ho", 0.0316, 0.301, 0.7896], ["O", 0.2746, 0.0461, 0.854], ["O", 0.1713, 0.3847, 0.7372], ["O", 0.8239, 0.2416, 0.8153], ["Al", 0.8829, 0.1877, 0.8673], ["O", 0.0884, 0.5307, 0.8127], ["Ho", 0.7948, 0.62, 0.7122], ["O", 0.2778, 0.0679, 0.6087], ["O", 0.238, 0.2937, 0.9755], ["O", 0.6317, 0.5448, 0.4591], ["Al", 0.8917, 0.9802, 0.5299]]}, "structure_after_r2scan": {"lattice_angstrom": [[8.708, 4.354, 0.0], [-4.354, 8.708, 0.0], [0.0, 0.0, 30.165]], "sites_fractional": [["Si", 0.9664, 0.0008, 0.4393], ["Si", 0.3305, 0.1044, 0.4359], ["Si", 0.2104, 0.3993, 0.4306], ["Si", 0.4982, 0.4989, 0.4295], ["Si", 0.3953, 0.7992, 0.4312], ["Si", 0.6828, 0.8882, 0.431], ["Si", 0.6108, 0.1982, 0.4268], ["Si", 0.8973, 0.3164, 0.4391], ["Si", 0.8081, 0.577, 0.4404], ["Si", 0.103, 0.7036, 0.4323], ["C", 0.2566, 0.2456, 0.398], ["C", 0.3522, 0.9525, 0.3972], ["C", 0.4481, 0.6499, 0.396], ["C", 0.5545, 0.3507, 0.3945], ["C", 0.6509, 0.0433, 0.3947], ["C", 0.7486, 0.7388, 0.3998], ["C", 0.8531, 0.449, 0.3966], ["C", 0.947, 0.1537, 0.4017], ["C", 0.0456, 0.858, 0.4007], ["C", 0.1516, 0.5508, 0.3969], ["Si", 0.0999, 0.1976, 0.3635], ["Si", 0.1976, 0.9044, 0.3626], ["Si", 0.2994, 0.6004, 0.3603], ["Si", 0.4017, 0.2991, 0.3602], ["Si", 0.4993, 0.9989, 0.3598], ["Si", 0.6015, 0.6973, 0.3614], ["Si", 0.7043, 0.4019, 0.3602], ["Si", 0.8029, 0.1, 0.3613], ["Si", 0.8972, 0.7986, 0.363], ["Si", 0.0005, 0.4998, 0.3611], ["C", 0.15, 0.05, 0.3248], ["C", 0.45, 0.15, 0.3248], ["C", 0.35, 0.45, 0.3248], ["C", 0.65, 0.55, 0.3248], ["C", 0.55, 0.85, 0.3248], ["C", 0.85, 0.95, 0.3248], ["C", 0.75, 0.25, 0.3248], ["C", 0.05, 0.35, 0.3248], ["C", 0.95, 0.65, 0.3248], ["C", 0.25, 0.75, 0.3248], ["Si", 0.0, 0.0, 0.2887], ["Si", 0.3, 0.1, 0.2887], ["Si", 0.2, 0.4, 0.2887], ["Si", 0.5, 0.5, 0.2887], ["Si", 0.4, 0.8, 0.2887], ["Si", 0.7, 0.9, 0.2887], ["Si", 0.6, 0.2, 0.2887], ["Si", 0.9, 0.3, 0.2887], ["Si", 0.8, 0.6, 0.2887], ["Si", 0.1, 0.7, 0.2887], ["C", 0.25, 0.25, 0.2526], ["C", 0.35, 0.95, 0.2526], ["C", 0.45, 0.65, 0.2526], ["C", 0.55, 0.35, 0.2526], ["C", 0.65, 0.05, 0.2526], ["C", 0.75, 0.75, 0.2526], ["C", 0.85, 0.45, 0.2526], ["C", 0.95, 0.15, 0.2526], ["C", 0.05, 0.85, 0.2526], ["C", 0.15, 0.55, 0.2526], ["Si", 0.1, 0.2, 0.2165], ["Si", 0.2, 0.9, 0.2165], ["Si", 0.3, 0.6, 0.2165], ["Si", 0.4, 0.3, 0.2165], ["Si", 0.5, 1.0, 0.2165], ["Si", 0.6, 0.7, 0.2165], ["Si", 0.7, 0.4, 0.2165], ["Si", 0.8, 0.1, 0.2165], ["Si", 0.9, 0.8, 0.2165], ["Si", 1.0, 0.5, 0.2165], ["C", 0.15, 0.05, 0.1804], ["C", 0.45, 0.15, 0.1804], ["C", 0.35, 0.45, 0.1804], ["C", 0.65, 0.55, 0.1804], ["C", 0.55, 0.85, 0.1804], ["C", 0.85, 0.95, 0.1804], ["C", 0.75, 0.25, 0.1804], ["C", 0.05, 0.35, 0.1804], ["C", 0.95, 0.65, 0.1804], ["C", 0.25, 0.75, 0.1804], ["Si", 0.0, 0.0, 0.1443], ["Si", 0.3, 0.1, 0.1443], ["Si", 0.2, 0.4, 0.1443], ["Si", 0.5, 0.5, 0.1443], ["Si", 0.4, 0.8, 0.1443], ["Si", 0.7, 0.9, 0.1443], ["Si", 0.6, 0.2, 0.1443], ["Si", 0.9, 0.3, 0.1443], ["Si", 0.8, 0.6, 0.1443], ["Si", 0.1, 0.7, 0.1443], ["C", 0.25, 0.25, 0.1083], ["C", 0.35, 0.95, 0.1083], ["C", 0.45, 0.65, 0.1083], ["C", 0.55, 0.35, 0.1083], ["C", 0.65, 0.05, 0.1083], ["C", 0.75, 0.75, 0.1083], ["C", 0.85, 0.45, 0.1083], ["C", 0.95, 0.15, 0.1083], ["C", 0.05, 0.85, 0.1083], ["C", 0.15, 0.55, 0.1083], ["Si", 0.1023, 0.1998, 0.0718], ["Si", 0.2029, 0.9033, 0.0706], ["Si", 0.2999, 0.6029, 0.0735], ["Si", 0.3965, 0.3, 0.072], ["Si", 0.4972, 0.001, 0.0697], ["Si", 0.604, 0.7003, 0.0718], ["Si", 0.7011, 0.3986, 0.0737], ["Si", 0.799, 0.0987, 0.0729], ["Si", 0.8961, 0.7997, 0.0712], ["Si", 0.9972, 0.5013, 0.0726], ["C", 0.1538, 0.054, 0.0322], ["C", 0.4402, 0.1549, 0.0318], ["C", 0.3491, 0.4542, 0.0382], ["C", 0.6534, 0.5449, 0.0374], ["C", 0.5559, 0.8484, 0.0335], ["C", 0.8465, 0.9515, 0.0352], ["C", 0.7492, 0.2492, 0.0372], ["C", 0.0483, 0.352, 0.0376], ["C", 0.9441, 0.6486, 0.0338], ["C", 0.2514, 0.7496, 0.0364], ["Si", 1.0, 0.9959, 0.0011], ["Si", 0.2824, 0.1302, 0.9881], ["Si", 0.1937, 0.4212, 0.0041], ["Si", 0.5008, 0.4982, 0.004], ["Si", 0.4073, 0.7802, 0.0005], ["Si", 0.6963, 0.9243, 0.9963], ["Si", 0.5946, 0.2154, 0.0024], ["Si", 0.9054, 0.2844, 0.0031], ["Si", 0.801, 0.5725, 0.9981], ["Si", 0.0986, 0.7057, 0.0015], ["O", 0.5514, 0.2902, 0.78], ["O", 0.8771, 0.8659, 0.6963], ["Al", 0.9027, 0.5956, 0.8102], ["O", 0.7429, 0.2381, 0.4585], ["O", 0.0952, 0.2764, 0.5713], ["O", 0.7914, 0.5777, 0.8565], ["Ho", 0.4443, 0.7693, 0.749], ["O", 0.908, 0.7839, 0.8076], ["Ho", 0.1606, 0.7182, 0.5848], ["O", 0.2001, 0.0826, 0.6958], ["O", 0.9619, 0.1762, 0.6469], ["O", 0.1928, 0.7686, 0.8695], ["O", 0.6592, 0.9696, 0.789], ["Ho", 0.1831, 0.0787, 0.5448], ["O", 0.8522, 0.4428, 0.4816], ["O", 0.8149, 0.9339, 0.4615], ["O", 0.2243, 0.5436, 0.5412], ["O", 0.7363, 0.6223, 0.9524], ["O", 0.7016, 0.1621, 0.6508], ["O", 0.2713, 0.095, 0.9343], ["O", 0.0735, 0.3494, 0.46], ["O", 0.0546, 0.2197, 0.8654], ["O", 0.8603, 0.4195, 0.9733], ["Ho", 0.3706, 0.8933, 0.893], ["Al", 0.2512, 0.9517, 0.6583], ["O", 0.1299, 0.8137, 0.6513], ["O", 0.4775, 0.5992, 0.6968], ["O", 0.4685, 0.7182, 0.8512], ["O", 0.8408, 0.4679, 0.7725], ["O", 0.981, 0.5959, 0.5836], ["Ho", 0.6591, 0.3646, 0.5265], ["O", 0.539, 0.8455, 0.4581], ["O", 0.3707, 0.8369, 0.6832], ["Al", 0.2326, 0.2055, 0.884], ["O", 0.4517, 0.6324, 0.9758], ["O", 0.853, 0.2052, 0.7358], ["O", 0.8634, 0.0919, 0.5652], ["O", 0.0633, 0.0655, 0.7834], ["O", 0.5996, 0.9309, 0.6185], ["Al", 0.8136, 0.2696, 0.6802], ["Ho", 0.1541, 0.3074, 0.6656], ["O", 0.0684, 0.8947, 0.5548], ["O", 0.6757, 0.3823, 0.7103], ["O", 0.2617, 0.06, 0.4807], ["Ho", 0.2891, 0.5756, 0.8448], ["Ho", 0.8516, 0.9808, 0.7566], ["Ho", 0.4483, 0.3944, 0.72], ["Ho", 0.031, 0.4569, 0.5302], ["O", 0.3561, 0.4471, 0.456], ["Ho", 0.4974, 0.1007, 0.8132], ["O", 0.3846, 0.2911, 0.6596], ["O", 0.5688, 0.5353, 0.5532], ["O", 0.006, 0.0453, 0.4895], ["Al", 0.3602, 0.6683, 0.6587], ["O", 0.9652, 0.6548, 0.4609], ["O", 0.3077, 0.3628, 0.8694], ["O", 0.8289, 0.3763, 0.5762], ["O", 0.4925, 0.2662, 0.563], ["Al", 0.7148, 0.0304, 0.9126], ["O", 0.5557, 0.361, 0.9736], ["O", 0.7353, 0.6335, 0.6361], ["O", 0.1466, 0.561, 0.9759], ["O", 0.3734, 0.9879, 0.7678], ["O", 0.3754, 0.8884, 0.9635], ["Ho", 0.6767, 0.7889, 0.834], ["O", 0.9036, 0.4237, 0.6631], ["Al", 0.7288, 0.3192, 0.7675], ["O", 0.7897, 0.837, 0.5568], ["O", 0.1445, 0.8385, 0.7451], ["Al", 0.1446, 0.5481, 0.7528], ["Al", 0.8569, 0.5181, 0.6157], ["O", 0.251, 0.7507, 0.4569], ["Ho", 0.8081, 0.9696, 0.6284], ["O", 0.9509, 0.1425, 0.9757], ["Al", 0.0409, 0.7838, 0.7012], ["Ho", 0.3794, 0.4615, 0.5835], ["Ho", 0.6145, 0.7358, 0.5838], ["Al", 0.9297, 0.2313, 0.5925], ["O", 0.7478, 0.8836, 0.9476], ["O", 0.479, 0.1614, 0.4566], ["O", 0.3133, 0.5909, 0.771], ["Ho", 0.0602, 0.9174, 0.8423], ["O", 0.5763, 0.9871, 0.877], ["O", 0.6523, 0.7004, 0.7656], ["O", 0.2424, 0.5282, 0.6467], ["O", 0.05, 0.8504, 0.9758], ["O", 0.6364, 0.0797, 0.9731], ["Al", 0.2048, 0.0064, 0.7487], ["Ho", 0.7229, 0.4523, 0.9089], ["O", 0.3925, 0.6942, 0.6022], ["O", 0.8661, 0.9989, 0.8746], ["Ho", 0.5003, 0.133, 0.6199], ["O", 0.01, 0.6187, 0.7207], ["O", 0.754, 0.2215, 0.9071], ["Ho", 0.0211, 0.2915, 0.7888], ["O", 0.2876, 0.061, 0.8515], ["O", 0.169, 0.3718, 0.7358], ["O", 0.8162, 0.2437, 0.818], ["Al", 0.8796, 0.1787, 0.8674], ["O", 0.075, 0.5252, 0.8089], ["Ho", 0.7618, 0.5939, 0.7101], ["O", 0.2932, 0.0284, 0.6075], ["O", 0.2384, 0.2923, 0.9748], ["O", 0.6357, 0.54, 0.4591], ["Al", 0.9049, 0.9464, 0.5312]]}, "definitions": "The barrier for holes is the channel's valence edge less the insulator's, and that for electrons is the insulator's conduction edge less the channel's. By our own rule, the glass's valence edge passes over one filled level for every 20 anions, which in oxides usually puts it 0.2 to 0.7 eV under the highest, and with nitrogen can put it further. Its conduction edge passes over up to as many empty levels that are spread over fewer than ten atoms.", "run_times": ["r²SCAN and HSE06 on the channel's crystal in our DFT code (8 atoms): 9 s on 16 vCPUs (AMD EPYC).", "melt, quench and vibrations of the glass with PET-MAD, 6 runs (105 atoms): 2,509 to 5,559 s each on 4 vCPUs (AMD EPYC).", "r²SCAN relaxation of the glass in our DFT code, 6 runs (105 atoms): 148 to 268 s each on 16 vCPUs (AMD EPYC, Intel Xeon).", "levels of the glass in our DFT code, once with HSE06 and twice with dielectric-dependent PBE0, 6 runs (105 atoms): 164 to 646 s each on 16 vCPUs (AMD EPYC, Intel Xeon).", "melt and quench of the insulator on the channel with PET-MAD, 10 runs (235 atoms): 558 to 3,200 s each on 16 vCPUs (AMD EPYC, Intel Xeon).", "r²SCAN relaxation of the stack in our DFT code, 10 runs (235 atoms): 97 to 312 s each on 16 vCPUs (AMD EPYC, Intel Xeon)."]}